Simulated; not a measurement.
{"film": "amorphous In₂O₃", "defect": "one added H", "method": "Plane-wave PAW DFT in VASP 6.6.1, with the potentials In_d, Ga_d_GW, Zn, O and H, at 450 eV, in a periodic amorphous cell of about 72 metal atoms, made self-consistent at the one k-point (¼, ¼, ¼). Each run begins with a rough one in PBEsol, which in a charged cell gives a BRMIX warning, as it starts from neutral atoms. Every run is a single point at a structure that r²SCAN relaxed in our DFT code, in a cell that a learned potential had quenched. A defect's structure is a minimum from a search about one site. It needn't be the lowest there, nor its charge the stable one. The cell has one defect for about 100 O, and a uniform background cancels any charge. Its O are matched to the perfect film's by the least movement, which also names any vacant site, and a distance from the defect is from the nearest of that site and its H. r²SCAN and LAK are meta-GGAs, and HSE06 is a screened hybrid. A quadrupole coupling, as NMR sees it, is C_Q = eQV_zz/h, where V_zz is the largest principal value in size of the electric field gradient at the nucleus, with the atoms at rest and no spin. η is that tensor's asymmetry, from 0 to 1, and near 1 the sign of C_Q means little. Q is 2.85783 for ²H, −25.58 for ¹⁷O, 772 for ¹¹⁵In, 107 for ⁷¹Ga and 122 for ⁶⁷Zn, in mb (Pyykkö, Mol. Phys. 116, 1328, 2018), the last good to 8%. The cores are frozen, so their polarisation is left out. The atoms described are any H, any hydroxyl's O, the nearest metal to any H on metal and, where electrons are trapped, the nearby metal or pair of metals whose spheres gain most s electrons in r²SCAN. Beside an H, those must also match the metals that hold the electrons in our DFT code. If that leaves no O or no metal, the most changed one is added, which is that within 4 Å whose 1s level the defect moves most, up or down. In, Ga and Zn count as bonded to O within 2.65, 2.35 and 2.5 Å, and to H within 2.45, 2.2 and 2.25, and H to O within 1.3.", "film's_making": "The film is modelled by 7 cubic, periodic and stoichiometric cells of 180 atoms, with no surface and no hydrogen of their own. A learned potential cooled each from a melt, at 30 K/ps from 1,900 to 700 K, at no pressure. Most compositions were cooled more slowly, but those like this one then tend to crystallise. 5 more of this film's cells were dropped for beginning to crystallise. r²SCAN relaxed the cells to zero pressure, though a cube keeps a shear stress of about 1 GPa, and aged them: it put a vacancy (neutral, and +2) or a proton at each O, or a hydride beside each metal atom, relaxed, undid that and relaxed again, and kept any form that was over 0.04 eV lower with no O–O or metal–metal bond. A wider search can still find lower ones. A sputtered or ALD film isn't made so, and its structure may differ.", "known_errors": "Against PySCF's r²SCAN with all electrons in 11 small molecules, the gradients at In, Ga and Zn were on average 10 to 12% too small with the usual potentials, and 2 to 4% with semicore ones, which free the next s and p shells. With either they were about 4% too small at O, and 3% too large at H. In four cells of amorphous InGaZnO₄, semicore potentials raised In's by 10%, Ga's by 9% and Zn's by 4%. No value here is corrected for that. In five defects' cells with the usual potentials, a cutoff of 600 eV or four k-points moved an element's in r²SCAN by under 1% on average. No larger cell was tried, and no second code has repeated a film.", "lab_check": "Against seven measured couplings of Zn, Ga and O in crystalline oxides and hydroxides, r²SCAN's median miss was 20%, which misses our bar of 15%, LAK's 20% and HSE06's 18%. r²SCAN's were 20 to 26% too small at three Ga, 43% at the one Zn, and up to 17% too large at three O. With semicore potentials, which we tried afterwards, its median miss was 18%. We found none at In or H, or in a film.", "series": "Quadrupole couplings: added H atoms in amorphous In₂O₃", "cell": {"name": "cell 3, site 153", "atoms_with_no_defect": "In72 O108", "side_Å": 13.46, "film's_density_g/cm³": 6.77}, "charge": "−1", "hydrogen_is": "a hydroxyl", "atoms_within_4_Å_of_the_defect_or_described_below,_by_their_numbers_in_this_cell,_xyz_in_Å": "H 180: 0.00 0.00 0.00; O 153: 0.81 0.31 -0.49; O 83: -0.95 -0.91 1.01; In 52: 2.28 -0.10 1.32; In 69: -2.23 0.76 1.41; In 26: 0.78 -0.53 -2.62; O 170: -1.17 -1.34 -2.19; In 65: 1.47 2.28 -0.93; In 3: -1.83 -2.24 -0.34; O 168: -2.06 1.45 -1.71; O 155: 1.85 1.88 1.62; O 136: 1.87 -2.12 1.32; In 19: -0.02 -2.19 2.52; O 113: 1.89 -2.21 -1.90; O 106: -0.95 1.47 3.06; In 49: 0.00 2.96 1.97; O 156: 2.50 0.89 -2.47; O 175: -3.74 0.05 0.10; O 126: 1.24 -0.73 3.51; O 178: 3.81 -0.37 -0.21; In 9: 1.55 -3.53 -0.30; O 119: 0.39 3.84 0.05; In 37: -3.04 -0.25 -2.45; O 154: -0.58 -3.76 -1.11; In 12: -2.49 3.16 -0.44", "about_this_form": ["In r²SCAN this form's highest filled level lies over the conduction edge or within 0.3 eV of it, so in a larger cell the band may take its electrons.", "Its H is bonded as at charge +1, and metals nearby trap the two further electrons. Except in Ga-rich films with no In, such forms nearly always lie over their site's form at +1 in HSE06, even with the Fermi level at the conduction edge.", "The film doesn't go back once this defect is undone, so its changes include a lasting rearrangement."], "nuclei": [{"nucleus": "²H of atom 180", "is": "a hydroxyl's H", "neighbours_(and_how_many_O_each_metal_has)": "nearest O at 0.997 and 1.66 Å; its O has In at 2.13 Å (6 O), In at 2.29 Å (6 O), In at 2.36 Å (6 O)", "C_Q_MHz": {"r²SCAN": 0.203, "LAK": 0.201, "HSE06": 0.204}, "η": {"r²SCAN": 0.05, "LAK": 0.06, "HSE06": 0.05}}, {"nucleus": "¹⁷O of atom 153", "is": "a hydroxyl's O", "neighbours_(and_how_many_O_each_metal_has)": "In at 2.13 Å (6 O), In at 2.29 Å (6 O), In at 2.36 Å (6 O); H at 0.997 Å", "from_the_defect_Å": 1.0, "in_the_perfect_film": "In at 2.10 Å (6 O), In at 2.18 Å (5 O), In at 2.21 Å (6 O), In at 2.22 Å (6 O)", "moved_from_there_Å": 0.24, "in_the_perfect_film_in_r²SCAN": {"C_Q_MHz": 1.93, "η": 0.13}, "C_Q_MHz": {"r²SCAN": -4.41, "LAK": -4.59, "HSE06": -4.48}, "η": {"r²SCAN": 0.29, "LAK": 0.23, "HSE06": 0.32}}, {"nucleus": "¹¹⁵In of atom 69", "is": "a metal with a share of the trapped electrons", "neighbours": "O at 2.12, 2.12, 2.14 and 2.20 Å; nearest metal In at 3.04 Å", "from_the_defect_Å": 2.75, "in_the_perfect_film": "O at 2.04, 2.15, 2.19, 2.21, 2.26 and 2.34 Å; nearest metal In at 3.03 Å", "moved_from_there_Å": 1.73, "s_electrons_gained_in_r²SCAN": 0.09, "in_the_perfect_film_in_r²SCAN": {"C_Q_MHz": -237, "η": 0.58}, "C_Q_MHz": {"r²SCAN": -121, "LAK": -110, "HSE06": -122}, "η": {"r²SCAN": 0.99, "LAK": 0.77, "HSE06": 0.84}}, {"nucleus": "¹¹⁵In of atom 12", "is": "a metal with a share of the trapped electrons", "neighbours": "O at 2.12, 2.17, 2.20 and 2.26 Å; nearest metal In at 3.04 Å", "from_the_defect_Å": 4.05, "in_the_perfect_film": "O at 2.05, 2.07, 2.11, 2.18 and 2.20 Å; nearest metal In at 3.15 Å", "moved_from_there_Å": 0.24, "s_electrons_gained_in_r²SCAN": 0.08, "in_the_perfect_film_in_r²SCAN": {"C_Q_MHz": -185, "η": 0.56}, "C_Q_MHz": {"r²SCAN": 292, "LAK": 298, "HSE06": 312}, "η": {"r²SCAN": 0.3, "LAK": 0.38, "HSE06": 0.33}}], "other_atoms_within_4_Å": {"columns": "the atom (and its neighbours), its distance from the defect in Å, C_Q in MHz in the perfect film in r²SCAN, the same here in r²SCAN, LAK and HSE06, and η here in r²SCAN", "rows": ["O 83 (In3) 1.66 5.66 3.72 3.47 3.92 0.55", "In 52 (6 O, was 5 O) 2.63 -228 -332 -332 -350 0.15", "In 26 (6 O) 2.79 -130 178 177 188 0.24", "O 170 (In4) 2.82 -2.18 -1.61 -1.50 -1.76 0.55", "In 65 (6 O) 2.87 -259 135 135 141 0.07", "In 3 (5 O) 2.91 122 157 157 166 0.85", "O 168 (In3, was In4) 3.05 2.78 4.24 3.77 4.46 0.41", "O 155 (In4) 3.09 -3.22 3.42 3.13 3.67 0.75", "O 136 (In4) 3.12 -1.64 2.25 2.13 2.39 0.43", "In 19 (6 O) 3.34 -122 -138 -137 -145 0.21", "O 113 (In3) 3.47 4.08 4.04 3.75 4.28 0.57", "O 106 (In4) 3.52 1.77 -3.19 -2.92 -3.25 0.35", "In 49 (5 O) 3.55 -230 277 271 287 0.57", "O 156 (In5, was In4) 3.62 5.52 2.37 2.26 2.49 0.48", "O 175 (In3, was In4) 3.74 2.87 2.65 2.40 2.77 0.66", "O 126 (In4, was In3) 3.79 2.54 -1.48 -1.44 -1.50 0.70", "O 178 (In3) 3.83 4.87 4.95 4.59 5.23 0.59", "In 9 (6 O) 3.86 141 124 124 130 0.68", "O 119 (In3, was In4) 3.86 1.52 2.49 2.30 2.59 0.43", "In 37 (5 O, was 6 O) 3.91 199 146 145 152 0.23", "O 154 (In4) 3.96 2.37 1.48 1.35 1.60 0.93"]}, "run_times": ["r²SCAN ground state, with core levels and field gradients, in VASP, 2 runs (180 to 181 atoms): 461 to 642 s each on 16 vCPUs (AMD EPYC, Intel Xeon).", "LAK ground state, with core levels and field gradients, in VASP (181 atoms): 793 s on 16 vCPUs (Intel Xeon).", "HSE06 ground state, with core levels and field gradients, in VASP (181 atoms): 1,510 s on 16 vCPUs (AMD EPYC)."]}